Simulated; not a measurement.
{"formula": "K2NiVS4", "space_group": "Fddd", "property": "altermagnetism and spin splitting", "method": {"name": "r²SCAN+rVV10", "program": "dft", "known_error": "Its classing of a given order agreed with a second analysis for all 137 antiferromagnets in our tests, so it is as sure as the calculated order and structure."}, "notes": ["The remaining notes are on the crystal's structure and ground state.", "r²SCAN's large moments can open a gap in a chalcogenide or pnictide of Fe, Co or Ni that is really a metal, as FeSe is, though a real gap may also be over twice as wide.", "r²SCAN+rVV10 can choose the wrong magnetic order, or give one to a crystal that really has none."], "values": {"is_altermagnet": false, "largest_spin_moment_within_a_sphere_μB": 0.75}, "structure": {"origin_choice": 2, "cell": {"a": 5.319, "b": 12.81, "c": 22.253}, "sites": [["K", "16g", 0.125, 0.125, 0.3024], ["Ni", "8a", 0.125, 0.125, 0.125], ["V", "8b", 0.125, 0.125, 0.625], ["S", "32h", 0.1181, 0.2754, 0.8213]], "relaxed_in": "r²SCAN+rVV10", "starting_structure": "a calculated one from the Alexandria database"}, "ground_state": {"method": "r²SCAN+rVV10", "program": "dft", "energy_above_hull_meV_per_atom": 0, "magnetic_order": "antiferromagnetic"}, "notes_on_the_results": {"notes": ["In the calculated order, spins are parallel out to 5.32 Å, and opposed in all of the Ni–Ni pairs at 6.56 Å and in none at 6.94 Å. The real crystal's pattern can be another.", "It isn't an altermagnet, since an inversion takes one spin's atoms to the other's, which makes the two spins' bands the same at every k-point. None of the orders that were searched is one."]}}